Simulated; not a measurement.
{"formula": "C4H10N8O8", "space_group": "P2_1/c", "property": "refractive index and optical absorption", "method": {"name": "r²SCAN+rVV10 by independent particles, moved to HSE06's gap, without excitons, local fields, phonons or spin–orbit coupling", "program": "dft", "known_error": "In our tests on three crystals of molecules or rare-gas atoms the refractive index was 6 to 9% too high, partly because their relaxed cells are denser than the measured ones."}, "notes": ["Local fields, which are strong in a molecule or a molecular ion, would lower the index most along its bonds, and can halve the birefringence, though they hardly changed a carbonate's.", "The onsets rest on HSE06's gap, which is too narrow in such crystals, and leave out excitons, which lower a real edge and so take back much of that error, or reverse it. In our two tests, that gap lay 0.3 and 0.4 eV above the measured edge of absorption.", "The remaining notes are on the crystal's structure and ground state.", "In a crystal of molecules, the gap in r²SCAN+rVV10 was typically 35 to 45% narrower than by G₀W₀ in our tests."], "structure": {"cell": {"a": 7.597, "b": 6.284, "c": 12.989, "beta": 122.88}, "sites": [["C", "4e", 0.074, 0.0972, 0.0172], ["C", "4e", 0.2765, 0.0342, 0.025], ["H", "4e", 0.0069, 0.7216, 0.5516], ["H", "4e", 0.2336, 0.1034, 0.2161], ["H", "4e", 0.2374, 0.5454, 0.441], ["H", "4e", 0.3378, 0.1691, 0.4675], ["H", "4e", 0.3725, 0.5723, 0.6018], ["O", "4e", 0.0786, 0.1183, 0.7535], ["O", "4e", 0.1195, 0.5767, 0.9452], ["O", "4e", 0.3967, 0.7005, 0.2618], ["O", "4e", 0.4065, 0.511, 0.8582], ["N", "4e", 0.0248, 0.1632, 0.6478], ["N", "4e", 0.1345, 0.1836, 0.1353], ["N", "4e", 0.3984, 0.2186, 0.0349], ["N", "4e", 0.464, 0.695, 0.8558]], "relaxed_in": "r²SCAN+rVV10", "starting_structure": "a measured one from the Crystallography Open Database"}, "values": {"refractive_index_at_long_wavelengths": 1.73, "electronic_permittivity": 2.98, "refractive_index_at_589_nm": 1.76, "refractive_index_at_589_nm_by_polarisation": {"along a": 1.63, "along b": 1.78, "perpendicular to the ab plane": 1.87}, "birefringence_at_long_wavelengths": 0.228, "birefringence_at_589_nm": 0.245, "abbe_number": 28, "onset_of_direct_absorption_at_1_per_μm_eV": 4.76, "onset_above_band_gap_eV": 0.02, "onset_of_direct_absorption_at_10_per_μm_eV": 4.9, "direct_absorption_at_589_nm_per_μm": 0, "efficiency_of_an_ideal_solar_cell_0.5_μm_thick_by_direct_absorption_percent": 0.0}, "ground_state": {"method": "r²SCAN+rVV10", "program": "dft", "energy_above_hull_meV_per_atom": 599, "magnetic_order": "none"}, "notes_on_the_results": {"notes": ["Every transition is moved up by 1.09 eV, which makes the least direct gap 4.75 eV, as in HSE06. That is also its band gap.", "The transition across r²SCAN+rVV10's least direct gap, at Γ, is weak: its Kane energy 2|p|²/m is 0.25 eV, as a mean over polarisations. The first transition at that point whose mean Kane energy is 1 eV or more lies 0.51 eV higher.", "Some polarisation reaches 1 per μm at 4.75 eV, and at 4.89 eV all of them do, a spread of 0.14 eV. The first polarisation lies along b and the last at 13° from c, 90° apart.", "Up to 12 eV, the mean ε₂, smoothed by 0.1 eV, has peaks of 3.1 at 5.3 eV and 4.3 at 6.7 eV.", "The remaining notes are on the crystal's structure and ground state.", "Its volume ends 6% smaller than in the measured structure from which it began. The calculation leaves out thermal and zero-point expansion."]}, "run_times": {"this_property": ["HSE06 single point with band energies (60 atoms, 12 k-points, bands at 7 k-points): 36 s on 16 vCPUs (Intel Xeon).", "r²SCAN+rVV10 single point with independent-particle optics (60 atoms, 36 k-points, 18-point k-mesh for the optics, 248 bands, k·p interpolation between the k-points): 18 s on 16 vCPUs (AMD EPYC).", "r²SCAN+rVV10 single point with independent-particle optics (60 atoms, 36 k-points, 1 k-point for the optics, 87 empty bands): 18 s on 16 vCPUs (Intel Xeon).", "Together these used 19 vCPU-minutes."]}}